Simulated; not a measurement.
{"formula": "K3CuNi2F9", "space_group": "C2/m", "property": "relaxed structure and formation energy", "method": {"name": "r²SCAN+U (U = 3 eV on Cu and 2.4 eV on Ni)", "program": "dft", "known_error": "On oxides, oxysalts and halides of mono- and divalent Cu in our tests, each left out of the fit of its elements' energies, it missed measured formation enthalpies by 0.02 eV per atom on average. Its competing phases and elements may have used any of our builds. Put on one zero, their energies agreed within 0.13 meV per atom in nine of ten, but about one magnetic run in fifty ended in another state."}, "notes": ["A learned potential took the relaxation's first steps, and DFT finished it. No distortion of lower symmetry was looked for, except any that an order of spins or orbitals brings, so the crystal may be unstable against one.", "The hull is built from a list of measured and predicted phases of these elements, in the same method. Most of those were relaxed by a learned potential and then loosely by DFT, which in a few left the potential's cell as it was.", "The energies of the metals with a U, and of O₂, F₂ and Cl₂, each have a shift that is fitted to measured formation enthalpies.", "In our tests on fluorides of Cr and Co, the method favoured the metal's higher valence by about 0.2 eV per metal atom, which bears on the energy above the hull.", "A label such as K1 counts that element's sites, in the structure's order.", "The formation energy is relative to bcc K, Cu's fitted energy, Ni's fitted energy and F₂'s fitted energy.", "Our list of phases has no other structure of this formula, so none was compared.", "Its gap is called direct or indirect in the zone of the magnetic cell, which is twice as large as the crystal's primitive cell and folds its bands.", "In our tests on five chlorides and bromides, the gap in r²SCAN with a U was up to 1.5 eV too narrow. We have tested no fluoride, whose gap may be several eV too narrow.", "r²SCAN+U can choose the wrong magnetic order, or give one to a crystal that really has none.", "Where Cu is beyond divalent, the gap and the moments can be false: r²SCAN with a U gave both to LaCuO₃, whose films are paramagnetic metals (Wang et al., arXiv:2504.07369, 2025).", "With a U, an order of the d orbitals can distort a crystal far more than it really does."], "caution": "Some of these results are doubtful; see the notes after them.", "values": {"formation_energy_eV_per_atom": -2.582, "energy_above_hull_meV_per_atom": 7, "band_gap_eV": 2.17, "gap_is_direct": true, "least_direct_gap_eV": 2.17, "density_g_per_cm3": 4.0, "volume_Å3_per_atom": 12.98, "magnetic_order": "antiferromagnetic", "kind_of_order_is_decided_in_this_method": true, "net_moment_μB_per_formula_unit": 0.0, "dimensions_of_bonding": 3, "is_polar": false, "nearest_neighbours_Å": {"Cu–F": 1.9, "Ni–F": 1.99, "K–F": 2.8}, "neighbours": {"K1 and K2": "12 F at 2.80 to 2.96 Å [KF₁₂ cuboctahedron]", "Cu": "6 F (2 at 1.90 and 4 at 2.08 Å) [CuF₆ octahedron]", "Ni": "6 F (3 at 1.99, 2 at 2.02 and 1 at 2.03 Å) [NiF₆ octahedron]", "F1 and F2": "2 Ni at 1.99 to 2.02 Å (180° apart) and 4 K at 2.83 to 2.86 Å", "F3 and F4": "1 Cu at 1.90 to 2.08 Å, 1 Ni at 1.99 to 2.03 Å (Cu–F–Ni 177 to 178°) and 4 K at 2.80 to 2.96 Å"}, "shortest_distances_of_other_pairs_Å": {"K–Ni": 3.46, "K–Cu": 3.47, "K–K": 3.91, "Cu–Ni": 3.93, "Ni–Ni": 3.99}, "lowest_mixture_of_other_formulas": [{"formula": "KNiF3", "space_group": "Pm-3m", "share_of_atoms": 0.667, "formation_energy_eV_per_atom": -2.675, "structure_is_from": "the Materials Project"}, {"formula": "KCuF3", "space_group": "I4/mcm", "share_of_atoms": 0.333, "formation_energy_eV_per_atom": -2.417, "structure_is_from": "the Materials Project"}], "energy_above_that_mixture_meV_per_atom": 7}, "structure": {"cell": {"a": 9.764, "b": 5.729, "c": 6.961, "beta": 91.49}, "sites": [["K", "2a", 0, 0, 0], ["K", "4i", 0.3361, 0, 0.3325], ["Cu", "2c", 0, 0, 0.5], ["Ni", "4i", 0.3306, 0, 0.8334], ["F", "2b", 0, 0.5, 0], ["F", "4e", 0.25, 0.25, 0], ["F", "4i", 0.1564, 0, 0.668], ["F", "8j", 0.0904, 0.2549, 0.3328]], "relaxed_in": "r²SCAN+U (U = 3 eV on Cu and 2.4 eV on Ni)", "before_relaxation": {"source": "a calculated one from the Alexandria database", "space_group": "P-3m1", "cell": {"a": 5.765, "c": 7.061}, "sites": [["K", "1a", 0, 0, 0], ["K", "2d", "1/3", "2/3", 0.3347], ["Cu", "1b", 0, 0, 0.5], ["Ni", "2d", "1/3", "2/3", 0.8348], ["F", "3e", 0.5, 0, 0], ["F", "6i", 0.1673, 0.8327, 0.6672]]}}, "notes_on_the_results": {"notes": ["The crystal's relaxation began in space group P-3m1 with 15 atoms in the primitive cell, and didn't keep that symmetry.", "Through its 6 F, Cu shares corners with 6 Ni. Through its 6 F, Ni shares corners with 3 Cu and 3 Ni (Ni–F–Ni 180°). That count leaves out K.", "Occupations of the d shells' natural orbitals, out of 1 for each spin, with U = 3 eV on Cu and 2.4 eV on Ni: Cu, majority 1.00 × 3, 0.99 × 2 and minority 1.00 × 3, 0.99, 0.20; Ni, majority 1.00 × 3, 0.99 × 2 and minority 1.00 × 3, 0.11, 0.10.", "The electrons with a U may settle in several states, and this is the lowest that a search found in this cell. The orbitals with a U have less symmetry than the starting structure, and the atoms were free to follow."]}, "run_times": {"relaxation_and_ground_state": ["The learned potential PET-OMat, first guess at the structure, which DFT may not use (15 atoms): 10 s on 4 vCPUs (AMD EPYC).", "r²SCAN+U single point (15 atoms, 4×4×4 k-mesh, spin-polarised): 43 s on 4 vCPUs (Intel Xeon).", "r²SCAN+U search for the lowest filling of the orbitals, 3 runs (spin-polarised, light settings): from 27 s (30 atoms, 9 k-points) to 2.0 min (15 atoms, 18 k-points) on 4 vCPUs (Intel Xeon), summing to 3.5 min.", "r²SCAN+U single point, 20 runs: from 11 s (15 atoms, 36 k-points, light settings) to 47 s (30 atoms, 16 k-points, spin-polarised, light settings) on 4 vCPUs (Intel Xeon), summing to 10 min.", "r²SCAN+U single point, 7 runs (30 atoms, spin-polarised): from 10 s (25 k-points, light settings) to 54 s (96 k-points) on 16 vCPUs (Intel Xeon), summing to 2.5 min.", "r²SCAN+U relaxation, 5 runs (15 atoms, spin-polarised): from 15 s (48 k-points, 4 steps) to 35 s (192 k-points, 2 steps) on 16 vCPUs (Intel Xeon), summing to 1.8 min.", "r²SCAN+U single point with band energies, 2 runs (30 atoms, 96 k-points, spin-polarised): 31 s (bands at 11 k-points) and 60 s (bands at 63 k-points) on 16 vCPUs (Intel Xeon).", "Together these used 2.5 vCPU-hours."]}}